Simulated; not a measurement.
{"formula": "Sr2SnN", "space_group": "Cmcm", "property": "optical response and colour of a metal", "method": {"name": "r²SCAN+rVV10", "program": "dft", "known_error": "In our tests on 21 metals, its reflectance near 633 nm missed the measured one by 4 percentage points in the median, but by 19 to 28 in copper, TiN and AuAl₂, and in an earlier test by 38 in VN."}, "notes": ["The spectrum is that of independent particles, without local fields or spin–orbit coupling. The free electrons' damping isn't calculated, but taken as 0.1 eV. The transitions between bands are smeared by 0.1 eV, and their lifetimes, which would smooth peaks and dips, are left out.", "A reflectance is a flat surface's at normal incidence, and the colour is that of its mirror reflection in daylight. They and ε are means over polarisations. The film is free-standing and has that mean ε, and the sunlight is AM1.5G. The sphere is far smaller than the wavelength, and a value for a range is a mean over photon energy.", "The lowest plasmon is taken as the first energy at which ε₁ rises through zero with an ε₂ under 2, or under 5 if that zero is sharp. The strongest peak of energy loss can lie far higher."], "values": {"unscreened_plasma_energy_of_free_electrons_eV": 3.73, "least_unscreened_plasma_energy_over_polarisations_eV": 0.42, "polarisation_of_plasmon_and_onset": "along a", "lowest_plasmon_eV": 7.46, "interband_onset_eV": null, "reflectance_percent": {"450 nm": 36, "550 nm": 42, "633 nm": 46, "650 nm": 47}, "permittivity_at_633_nm": {"ε1": 5.9, "ε2": 8.3}, "interband_ε2": {"0.5 eV": 5.4, "0.75 eV": 11, "1 eV": 8.0, "1.25 eV": 5.4, "1.5 eV": 6.9, "2 eV": 8.1, "3 eV": 8.6, "5 eV": 5.4}, "colour_CIELAB": {"L*": 71, "a*": 2, "b*": 6, "C*": 6}, "sunlight_absorbed_by_an_opaque_piece_percent": 53, "daylight_through_a_10_nm_film_percent": 40, "width_of_hyperbolic_range_eV": 1.7, "absorption_of_a_small_sphere_in_water_um2_per_um3": {"400 to 700 nm": 24, "700 to 1350 nm": 6.2}, "mean_interband_ε2_from_800_to_2500_nm": 7.5}, "structure": {"cell": {"a": 3.736, "b": 20.797, "c": 5.19}, "sites": [["Sr", "4c", 0, 0.1142, 0.25], ["Sr", "4c", 0, 0.2834, 0.25], ["Sn", "4c", 0, 0.4602, 0.25], ["N", "4c", 0, 0.6967, 0.25]], "relaxed_in": "r²SCAN+rVV10", "starting_structure": "a calculated one from the Alexandria database"}, "ground_state": {"method": "r²SCAN+rVV10", "program": "dft", "energy_above_hull_meV_per_atom": 78, "magnetic_order": "none"}, "notes_on_the_results": {"notes": ["The free electrons' plasma energy is 3.73 eV (5.8 along a, 0.4 along b and 2.7 along c). The plasmon is given for light polarised along a, where the crystal conducts best. That polarisation's ε₁ first rises through zero at 2.42 eV, but with an ε₂ of 3.5 that is too damped to count as a plasmon. With such a loss a zero counts only if its width is under a fifth of its energy, and this one's width is 1.43 eV. The lowest zero that is sharp, or has little loss, is the plasmon at 7.46 eV. By axis, the lowest plasmons are: 7.46 eV (a zero at 2.42 eV is too damped) along a, none under 8 eV (a zero at 7.56 eV is too damped) along b and 7.03 eV (a zero at 0.53 eV is too damped) along c.", "Up to 8 eV, the mean ε₂ of the transitions between bands has local peaks of 10 at 0.8 eV and 11 at 2.4 eV. For light polarised along a, the ε₂ of the transitions between bands is already over 1 at 0.3 eV, the lowest energy that is looked at, so no onset is given. A clear window, in which it stays under 1 just above the plasmon, is looked for only where the plasmon lies under 5 eV.", "At 633 nm, by axis, ε is −3.8 + 3.4i along a, 14 + 6.3i along b and 7.7 + 15i along c. Depending on the polarisation, it reflects 58% along a, 36% along b and 44% along c, a contrast of 22 points.", "Between 0.5 and 5 eV, a small sphere of it in water absorbs with its most prominent peak at 2.04 eV, where its cross-section for each volume is 26 μm² per μm³ and ε is −3.1 + 3.3i for the polarisation that absorbs most. By 5 eV that cross-section has risen further, to 80. The sphere's plasmon needs ε₁ near −3.5 and a small ε₂.", "From 0.3 eV, the lowest energy that is looked at, to 2.00 eV the crystal is hyperbolic: ε₁ is negative for one polarisation and positive for another, and in both larger in size than ε₂. The loss matters least at 0.46 eV, where ε is −147 + 37i along a, 19 + 4.7i along b and −7.9 + 12i along c. Its upper end is set by the negative ε₁, and just beyond it ε is −3.3 + 3.4i along a."]}, "run_times": {"this_property": ["r²SCAN+rVV10 single point with independent-particle optics (8 atoms, 336 k-points, 168-point k-mesh for the optics, 117 bands, k·p interpolation between the k-points): 1.8 min on 4 vCPUs (AMD EPYC)."]}}